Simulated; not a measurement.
{"formula": "WSe2", "space_group": "P6_3/mmc", "property": "point defect", "of": {"defect": "interstitial B"}, "method": {"name": "r²SCAN+rVV10 supercell at one k-point, searched from several starting structures in PBEsol, corrected for its size, and set against HSE06's band edges, with the energies of the states that are stable or nearly so from a larger supercell of 114 atoms", "program": "VASP 6.6.1, with our DFT code for the band edges and the permittivity, and pydefect 0.10.1 for the correction", "known_error": "This sort of defect wasn't checked systematically, but donors' levels deeper than 0.1 eV were 0.4 eV from measured ones on average, and anion vacancies' 0.6 eV; formation energies were 0.5 eV off for Schottky and Frenkel pairs, nearly all in halides, and a like calculation of neutral oxygen vacancies was 0.8 eV off; those tests had no larger supercell."}, "notes": ["The remaining notes are on the crystal's structure and ground state.", "The gap in r²SCAN+rVV10 is typically 20 to 30% too narrow, by our tests."], "caution": "Some of these results are doubtful; see the notes after them.", "structure": {"cell": {"a": 3.3, "c": 13.149}, "sites": [["W", "2c", "1/3", "2/3", 0.25], ["Se", "4f", "1/3", "2/3", 0.6233]], "relaxed_in": "r²SCAN+rVV10", "starting_structure": "a measured one from the Crystallography Open Database"}, "values": {"host_band_gap_eV": 1.5, "stable_charges": [1, 0, -1], "further_charges_may_be_stable": true, "transition_levels": [{"charges": "+1/0", "above_valence_band_eV": 0.58, "below_conduction_band_eV": 0.92}, {"charges": "0/-1", "above_valence_band_eV": 0.81, "below_conduction_band_eV": 0.69}], "formation_energy_with_fermi_level_at_valence_band_top_eV": {"+3": null, "+2": 3.46, "+1": 2.58, "0": 3.16, "-1": 3.96}, "formation_energy_with_fermi_level_in_mid_gap_eV": 3.16, "growth_for_these_energies": {"favours_the_defect": "most", "chemical_potentials_from_elements_at_0_K_eV": {"B": -0.1}, "in_equilibrium_with": ["solid B₇Se₃ from our own calculations", "solid WB₃ (structure by analogy)"]}, "unpaired_electrons": {"+1": 0, "0": 1, "-1": 0}, "capture_of_a_carrier": {"charge_before": -1, "captures": "hole", "zero_phonon_line_eV": 0.81, "relaxation_energy_eV": 0.24, "mean_phonon_energy_meV": 55, "huang_rhys_factor": null, "classical_barrier_to_nonradiative_capture_eV": null, "emission_peak_if_radiative_eV": 0.57, "emission_width_at_300_K_eV": 0.3}}, "ground_state": {"method": "r²SCAN+rVV10", "program": "our DFT code", "energy_above_hull_meV_per_atom": 0, "magnetic_order": "none"}, "notes_on_the_results": {"notes": ["Charges from +3 to −1 were calculated, in a supercell of 54 atoms whose images lie 9.9 Å apart. There, at one mean-value k-point, away from Γ, VASP relaxed about 30 defect structures with PBEsol, and then, with r²SCAN+rVV10, the best at each charge that the defect held. A relaxation stops, often at its first step in the second functional, once it is predicted to gain under 4 meV more in the first or 8 meV in the second, and that gain is counted. One that runs out of steps may have up to 50 meV left. The size correction (after Kumagai and Oba) uses a static permittivity of 6.4 to 14.6 by axis.", "Aligned by the mean electrostatic potential, HSE06's valence-band top lies 0.18 eV below r²SCAN+rVV10's, and its conduction-band bottom 0.20 eV above r²SCAN+rVV10's, whose gap is 1.12 eV with the supercell's settings. These values leave out spin–orbit coupling, which narrows the ground state's gap by 0.08 eV. Unless it is said below, a deep level stays put while those edges move, so its depth changes by that edge's shift.", "With r²SCAN+rVV10, VASP also relaxed the states that are stable or nearly so in a larger supercell, of 114 atoms whose images lie 14.4 Å apart, and corrected them likewise. That changed their energies by −0.15 eV at +1, −0.13 eV at 0 and −0.20 eV at −1. The results include those changes, while the structures, the relaxation that follows a capture and any other state's energy are the first cell's. Counting from the valence-band top, the first cell alone gave (+1/0) at 0.56 eV; (0/−1) at 0.88 eV. A still larger cell might move the formation energy by up to as much again, either way.", "At a charge of +1, it has 3 W at 2.00 to 2.20 Å and 4 Se at 2.30 to 2.38 Å. At a charge of 0, with one unpaired electron and 64% of the atoms' spin on two W, it has 3 W at 2.05 to 2.19 Å and 4 Se at 2.37 to 2.41 Å. At a charge of −1, it has 3 W at 2.12 to 2.15 Å and 6 Se at 2.48 to 2.56 Å.", "From its element at 0 K, whatever else that would form, it costs 0.10 eV less.", "At a charge of −1 the defect can capture a hole from the valence-band top, which frees 0.81 eV. The atoms then move, by 2.9 amu^½ Å in mass-weighted distance, and give 0.24 eV to phonons, so the emission peaks at 0.57 eV. By the forces that set off that motion, the phonons' mean energy is 55 meV. That makes the band 0.27 eV wide at half its height in the cold, and 0.30 eV at 300 K. The classical barrier to capture and the Huang–Rhys factor are too sensitive to the small forces that were left on the initial structure to be given. Any error in HSE06's gap passes into these energies. Stiff modes rule the phonons' mean energy, and far softer ones the atoms' motion, so a Huang–Rhys factor made from that energy couldn't be trusted. In our tests in GaN, this method's emission peaks were 0.15 to 0.9 eV too low.", "The charge 0 is stable by only 0.12 eV, which is within this method's error, so it may not be stable at all. Each charge's spin was chosen at a k-point that splits degenerate levels, and in PBEsol unless another came close there, so a higher one may be the true one. Only the nearest neighbours are listed, so longer bonds may be left out.", "The search started with this B in the crystal's open spaces, in a bond, and sharing a site with an atom of each element, though the outermost charges may have begun only in the open spaces. Where that left a charge with several likely forms, r²SCAN+rVV10 relaxed each, and chose among them. A lower form that none of the starts leads to isn't ruled out.", "At one or more charges, the potentials at the distant atoms, on which the correction for the supercell's size is aligned, disagree among themselves. So that correction is unusually uncertain there, and the values that it's likeliest to spoil aren't given."]}, "run_times": {"this_property": ["Our DFT code, r²SCAN single point, 2 runs (6 atoms): 4 s (363 k-points) and 6 s (98 k-points) on 4 vCPUs.", "Our DFT code, r²SCAN single point with band energies, 3 runs (6 atoms): from 4 s (98 k-points, bands at 27 k-points) to 15 s (243 k-points, bands at 4 k-points) on 4 vCPUs, summing to 28 s.", "Our DFT code, HSE06 single point with band energies (6 atoms, 128 k-points, bands at 3 k-points): 21 s on 16 vCPUs (AMD EPYC).", "Our DFT code, r²SCAN DFPT Γ-point phonons, permittivity and Born charges with their ground state (6 atoms, 128 k-points, further k-points of its own for the field's response): 44 s on 4 vCPUs (AMD EPYC 9R45).", "pydefect, finite-size charge corrections, 38 runs: 2 to 4 s each on 4 vCPUs, summing to 97 s.", "Its runs, timed or not, include those on the perfect crystal, and any on an element, but not those behind its hull of competing phases."]}}